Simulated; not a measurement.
{"formula": "Zr3Ti2Ge3", "space_group": "P6_3/mcm", "property": "orbital make-up of the electronic states", "method": {"name": "r²SCAN, with Löwdin's projections of the states", "program": "our DFT code", "known_error": "In our tests on 61 crystals, our DFT code and VASP agreed within 0.05 eV on a centre and 1 point on a share nine times in ten, but another choice of orbitals often changes a share by 10 to 60% of itself, and typically moves a centre by 0.1 eV, or by 0.3 for an early metal's d and 0.7 for a metal's p."}, "notes": ["Our DFT code projects the states on free atoms' orbitals, made orthogonal by Löwdin's method, and our own script averages over energy, so counts and shares are approximate.", "A shell's centre is the mean energy of the middle 80% of its filled states, over all its element's atoms, and its marks are the means around their 10% and 90% points. Its count includes its share of the bonds, so a formally empty shell has one too.", "Energies are from the Fermi level, and states are counted down to −17 eV. A shell may have gaps between its marks, so its centre is a mean and needn't be a level. Weight in a distant band can pull a mark far out, and the centre too.", "Densities of states are of both spins, and are converged to about 5%, except beside narrow peaks and in dips. Those at the Fermi level are averaged over about 0.1 eV, so beside a steep edge they take in its tail.", "The rest of the states lies in shells that aren't named, such as most elements' outer s, or in no orbital, as between the atoms. Most metals' empty p shells aren't projected on, so their neighbours' counts and shares take in part of that weight."], "values": {"filled_shells": {"Zr 4d": {"electrons_per_atom": 3.1, "centre_eV": -1.99, "lower_mark_eV": -5.7, "upper_mark_eV": -0.5}, "Ti 3d": {"electrons_per_atom": 2.9, "centre_eV": -1.46, "lower_mark_eV": -4.5, "upper_mark_eV": -0.3}, "Ge 4s": {"electrons_per_atom": 1.3, "centre_eV": -9.07, "lower_mark_eV": -10.2, "upper_mark_eV": -6.4}, "Ge 4p": {"electrons_per_atom": 3.1, "centre_eV": -2.98, "lower_mark_eV": -4.9, "upper_mark_eV": -1.5}}, "states_at_the_fermi_level_per_eV_per_atom": 0.46, "mean_states_per_eV_per_atom_in_ranges_from_the_fermi_level": {"−1.5 to 0 eV": 0.72, "−0.3 to 0 eV": 0.48, "0 to 0.3 eV": 0.53, "0 to 1.5 eV": 0.69}, "shares_at_the_fermi_level_percent": {"Ti 3d": 51, "Zr 4d": 39, "Ge 4p": 5, "the rest": 5}, "states_at_the_fermi_level_per_eV_per_atom_of_its_element": {"Zr 4d": 0.48, "Ti 3d": 0.94, "Ge 4s": 0.004, "Ge 4p": 0.06}}, "structure": {"cell": {"a": 7.882, "c": 5.393}, "sites": [["Zr", "6g", 0.2522, 0, 0.25], ["Ti", "4d", "1/3", "2/3", 0], ["Ge", "6g", 0.604, 0, 0.25]], "relaxed_in": "r²SCAN", "starting_structure": "a calculated one from the Open Quantum Materials Database"}, "ground_state": {"method": "r²SCAN", "program": "our DFT code", "energy_above_hull_meV_per_atom": 0, "magnetic_order": "none"}, "notes_on_the_results": {"notes": ["Within 1.5 eV of the Fermi level the density of states, per eV and atom and averaged over about 0.1 eV, is highest (1.18) at +0.70 eV. It stays above half of that from +0.38 to +0.88 eV. Within 1.5 eV of the Fermi level it is lowest (0.45) at +0.95 eV."]}, "run_times": {"this_property": ["Our DFT code, r²SCAN single point with density of states (16 atoms, 175 k-points, 1,200-point k-mesh for the density of states): 21 s on 16 vCPUs (AMD EPYC)."]}}